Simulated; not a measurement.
{"material": "Al(001) on VC(001) (rock salt structure)", "family": "metal films on ceramics with which they would react", "design": {"metal": "Al(001)", "substrate": "VC(001)"}, "interface": "Al(001) on VC(001) (rock salt structure)", "metal_structure": "fcc", "model": "A clean film on a clean face, at 0 K. It is strained to a common cell with at least six of its atoms to a layer, and never to a smaller one or a multiple of that, even where the two lattices match, so it usually meets the face at many different sites. The work of adhesion is the work to part them, or twice the metal's surface energy if that is less. The contact angle follows from it by the Young–Dupré equation.", "method": "r²SCAN+rVV10 with PAW at 450 eV, in the DFT code. The learned potential PET-MAD searched for the face's reconstruction and the film's placing, and DFT relaxed the lowest that it found, with the ceramic's lower half held and the film's outer layers rigid. There is no dipole correction. Each material's crystal and surface energy, and an insulator's band edges, were calculated once beforehand, and aren't among this design's timed runs.", "check_against_measurements": {"summary": "This method failed its check. On 45 pairs that would react, changes in the work of adhesion were 1.3 J/m² from those of liquid drops, mostly read at second hand, where 0.45 was allowed and predicting none gives 0.94. Under half of the large changes had the right sign. The drops' works were divided by 0.78, for temperature. A real drop lies on the products of its reaction, while this film lies on the unreacted crystal. The angle was not scored, and the height and any barrier are unchecked.", "properties": {}}, "work_of_adhesion_J_per_m2": 1.87, "work_to_part_J_per_m2": 1.87, "work_to_part_before_sides_relax_J_per_m2": 2.34, "work_to_part_by_PET_MAD_J_per_m2": 1.46, "given_back_as_sides_relax_J_per_m2": {"film": 0.18, "ceramic": 0.29}, "contact_angle_degrees": 56, "metal_surface_energy_J_per_m2": 1.2, "ceramic_surface_energy_mean_of_both_faces_J_per_m2": 1.71, "first_layer_above_highest_ceramic_atom_angstrom": 1.8, "first_layer_to_nearest_ceramic_atom": {"Al–C": {"least_angstrom": 2.05, "mean_angstrom": 2.14, "film_atoms": 10, "film_atoms_near_the_least": 10, "near_means_within_angstrom": 0.35}, "Al–V": {"least_angstrom": 2.54, "mean_angstrom": 2.64, "film_atoms": 10, "film_atoms_near_the_least": 10, "near_means_within_angstrom": 0.35}}, "in_the_top_angstrom_of_a_cell_of_the_bare_face": "1 C and 1 V", "area_angstrom2": 77.1, "film_principal_strains": [-0.0159, -0.0159], "angle_as_laid_between_film_shortest_in_plane_bond_and_face_shortest_repeat_degrees": 18.4, "k_mesh": [3, 3, 1], "structure_relaxed_by_PET_MAD": {"cell_angstrom": [[8.779, 0.0, 0.0], [0.0, 8.779, 0.0], [0.0, 0.0, 25.466]], "elements": ["C", "C", "C", "C", "C", "C", "C", "C", "C", "V", "V", "V", "V", "V", "V", "V", "V", "V", "C", "C", "C", "C", "C", "C", "C", "C", "C", "V", "V", "V", "V", "V", "V", "V", "V", "V", "C", "C", "C", "C", "C", "C", "C", "C", "C", "V", "V", "V", "V", "V", "V", "V", "V", "V", "C", "C", "C", "C", "C", "C", "C", "C", "C", "V", "V", "V", "V", "V", "V", "V", "V", "V", "Al", "Al", "Al", "Al", "Al", "Al", "Al", "Al", "Al", "Al", "Al", "Al", "Al", "Al", "Al", "Al", "Al", "Al", "Al", "Al", "Al", "Al", "Al", "Al", "Al", "Al", "Al", "Al", "Al", "Al", "Al", "Al", "Al", "Al", "Al", "Al", "Al", "Al", "Al", "Al"], "positions_angstrom": [[1.462, 1.463, 5.5], [1.462, 4.389, 5.5], [1.462, 7.315, 5.5], [4.389, 1.463, 5.5], [4.389, 4.389, 5.5], [4.389, 7.315, 5.5], [7.315, 1.463, 5.5], [7.315, 4.389, 5.5], [7.315, 7.315, 5.5], [8.778, 8.778, 5.676], [8.778, 2.926, 5.676], [8.778, 5.852, 5.676], [2.926, 8.778, 5.676], [2.926, 2.926, 5.676], [2.926, 5.852, 5.676], [5.852, 8.778, 5.676], [5.852, 2.926, 5.676], [5.852, 5.852, 5.676], [0.0, 0.0, 7.616], [0.0, 2.926, 7.616], [0.0, 5.852, 7.616], [2.926, 0.0, 7.616], [2.926, 2.926, 7.616], [2.926, 5.852, 7.616], [5.852, 0.0, 7.616], [5.852, 2.926, 7.616], [5.852, 5.852, 7.616], [1.463, 1.463, 7.616], [1.463, 4.389, 7.616], [1.463, 7.316, 7.616], [4.389, 1.463, 7.616], [4.389, 4.389, 7.616], [4.389, 7.316, 7.616], [7.316, 1.463, 7.616], [7.316, 4.389, 7.616], [7.316, 7.316, 7.616], [1.453, 1.459, 9.66], [1.464, 4.378, 9.661], [1.461, 7.31, 9.667], [4.386, 1.462, 9.667], [4.391, 4.386, 9.668], [4.389, 7.312, 9.688], [7.313, 1.471, 9.658], [7.324, 4.389, 9.66], [7.316, 7.316, 9.668], [-0.01, 0.004, 9.674], [-0.001, 2.929, 9.7], [0.004, 5.847, 9.669], [2.902, 0.013, 9.656], [2.918, 2.918, 9.673], [2.911, 5.831, 9.656], [5.861, 0.023, 9.655], [5.854, 2.932, 9.671], [5.875, 5.842, 9.656], [8.748, 8.761, 12.0], [8.777, 2.926, 11.918], [8.803, 5.869, 12.019], [2.913, 8.762, 11.853], [2.943, 2.898, 12.012], [2.939, 5.841, 11.852], [5.835, 8.787, 11.855], [5.834, 2.954, 12.006], [5.86, 5.866, 11.854], [1.434, 1.412, 11.618], [1.511, 4.361, 11.621], [1.496, 7.287, 11.608], [4.362, 1.424, 11.609], [4.418, 4.423, 11.608], [4.387, 7.313, 11.622], [7.269, 1.487, 11.615], [7.34, 4.436, 11.618], [7.279, 7.345, 11.61], [8.782, 7.299, 13.83], [6.162, 6.189, 13.842], [3.256, 5.541, 13.841], [8.981, 4.742, 13.81], [8.561, 9.858, 13.808], [5.509, 9.09, 13.844], [2.607, 8.438, 13.842], [6.943, 3.125, 13.803], [4.382, 11.706, 13.826], [10.605, 11.483, 13.812], [10.528, 6.428, 15.867], [7.871, 5.605, 16.007], [5.283, 4.667, 15.86], [2.68, 3.838, 16.003], [9.698, 9.029, 16.005], [7.041, 8.204, 15.856], [4.394, 7.314, 15.731], [8.779, 11.702, 15.911], [6.105, 10.792, 16.007], [3.507, 9.958, 15.858], [8.785, 7.318, 17.971], [6.152, 6.44, 17.971], [3.518, 5.562, 17.971], [9.663, 4.684, 17.971], [7.907, 9.951, 17.971], [5.274, 9.073, 17.971], [2.64, 8.195, 17.971], [7.029, 3.806, 17.971], [4.396, 11.707, 17.971], [10.541, 10.829, 17.971], [10.541, 6.44, 19.966], [7.907, 5.562, 19.966], [5.274, 4.684, 19.966], [2.64, 3.806, 19.966], [9.663, 9.073, 19.966], [7.029, 8.195, 19.966], [4.396, 7.318, 19.966], [8.785, 11.707, 19.966], [6.152, 10.829, 19.966], [3.518, 9.951, 19.966]]}, "structure_relaxed_by_DFT": {"cell_angstrom": [[8.779, 0.0, 0.0], [0.0, 8.779, 0.0], [0.0, 0.0, 25.466]], "elements": ["C", "C", "C", "C", "C", "C", "C", "C", "C", "V", "V", "V", "V", "V", "V", "V", "V", "V", "C", "C", "C", "C", "C", "C", "C", "C", "C", "V", "V", "V", "V", "V", "V", "V", "V", "V", "C", "C", "C", "C", "C", "C", "C", "C", "C", "V", "V", "V", "V", "V", "V", "V", "V", "V", "C", "C", "C", "C", "C", "C", "C", "C", "C", "V", "V", "V", "V", "V", "V", "V", "V", "V", "Al", "Al", "Al", "Al", "Al", "Al", "Al", "Al", "Al", "Al", "Al", "Al", "Al", "Al", "Al", "Al", "Al", "Al", "Al", "Al", "Al", "Al", "Al", "Al", "Al", "Al", "Al", "Al", "Al", "Al", "Al", "Al", "Al", "Al", "Al", "Al", "Al", "Al", "Al", "Al"], "positions_angstrom": [[1.462, 1.463, 5.5], [1.462, 4.389, 5.5], [1.462, 7.315, 5.5], [4.389, 1.463, 5.5], [4.389, 4.389, 5.5], [4.389, 7.315, 5.5], [7.315, 1.463, 5.5], [7.315, 4.389, 5.5], [7.315, 7.315, 5.5], [8.778, 8.778, 5.676], [8.778, 2.926, 5.676], [8.778, 5.852, 5.676], [2.926, 8.778, 5.676], [2.926, 2.926, 5.676], [2.926, 5.852, 5.676], [5.852, 8.778, 5.676], [5.852, 2.926, 5.676], [5.852, 5.852, 5.676], [0.0, 0.0, 7.616], [0.0, 2.926, 7.616], [0.0, 5.852, 7.616], [2.926, 0.0, 7.616], [2.926, 2.926, 7.616], [2.926, 5.852, 7.616], [5.852, 0.0, 7.616], [5.852, 2.926, 7.616], [5.852, 5.852, 7.616], [1.463, 1.463, 7.616], [1.463, 4.389, 7.616], [1.463, 7.316, 7.616], [4.389, 1.463, 7.616], [4.389, 4.389, 7.616], [4.389, 7.316, 7.616], [7.316, 1.463, 7.616], [7.316, 4.389, 7.616], [7.316, 7.316, 7.616], [1.448, 1.462, 9.675], [1.463, 4.374, 9.676], [1.462, 7.307, 9.682], [4.381, 1.464, 9.682], [4.396, 4.388, 9.682], [4.389, 7.315, 9.686], [7.314, 1.478, 9.675], [7.33, 4.39, 9.675], [7.316, 7.323, 9.682], [-0.013, -0.013, 9.634], [-0.001, 2.927, 9.678], [0.012, 5.864, 9.633], [2.89, 0.011, 9.646], [2.937, 2.914, 9.635], [2.913, 5.816, 9.646], [5.863, 0.034, 9.645], [5.841, 2.938, 9.632], [5.889, 5.84, 9.645], [8.739, 8.766, 12.021], [8.778, 2.926, 11.824], [8.817, 5.863, 12.031], [2.905, 8.756, 11.802], [2.937, 2.887, 12.027], [2.948, 5.831, 11.803], [5.83, 8.799, 11.802], [5.841, 2.965, 12.026], [5.873, 5.874, 11.803], [1.399, 1.394, 11.62], [1.533, 4.325, 11.621], [1.535, 7.266, 11.616], [4.339, 1.39, 11.617], [4.438, 4.46, 11.616], [4.389, 7.315, 11.6], [7.248, 1.525, 11.619], [7.378, 4.457, 11.62], [7.243, 7.366, 11.616], [8.78, 7.311, 13.791], [6.14, 6.18, 13.814], [3.257, 5.569, 13.815], [9.171, 4.751, 13.855], [8.383, 9.87, 13.856], [5.529, 9.065, 13.814], [2.642, 8.452, 13.814], [6.949, 3.315, 13.854], [4.388, 11.704, 13.792], [10.608, 11.306, 13.858], [10.526, 6.431, 15.861], [7.869, 5.588, 15.948], [5.276, 4.67, 15.859], [2.665, 3.838, 15.947], [9.695, 9.042, 15.948], [7.038, 8.198, 15.86], [4.393, 7.316, 15.77], [8.78, 11.703, 15.903], [6.118, 10.791, 15.949], [3.508, 9.96, 15.861], [8.782, 7.314, 17.894], [6.148, 6.437, 17.894], [3.514, 5.559, 17.894], [9.659, 4.681, 17.894], [7.904, 9.948, 17.894], [5.27, 9.07, 17.894], [2.636, 8.192, 17.894], [7.026, 3.803, 17.894], [4.392, 11.704, 17.894], [10.537, 10.826, 17.894], [10.537, 6.437, 19.889], [7.904, 5.559, 19.889], [5.27, 4.681, 19.889], [2.636, 3.803, 19.889], [9.659, 9.07, 19.889], [7.026, 8.192, 19.889], [4.392, 7.314, 19.889], [8.782, 11.704, 19.889], [6.148, 10.826, 19.889], [3.514, 9.948, 19.889]]}, "notes_on_the_results": {"warnings": ["The ceramic's top, from which the height is taken, is at its highest C, and 0.24 Å above the bare face's. Of the atoms in its outer 1 Å, 4 of 9 C have risen by 0.23 to 0.24 Å. The rest have kept their heights within 0.1 Å.", "By PET-MAD's energies of known phases, these two would react, by 0.09 eV an atom. This is their contact before any new phase has grown."]}, "run_times": ["search of a film's placings with PET-MAD (112 atoms): 56 s on 16 vCPUs (Intel Xeon).", "r²SCAN+rVV10 relaxation of a slab, 5 runs (40 to 112 atoms): 24 to 249 s each on 16 vCPUs (AMD EPYC, Intel Xeon)."]}